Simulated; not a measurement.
{"formula": "Y6CoS5", "space_group": "C2/m", "property": "Bader charges", "method": {"name": "r²SCAN, with Bader's analysis of the density", "program": "our DFT code", "known_error": "In our tests on over 100 crystals, our DFT code's and VASP's mean charges of an element differed by 0.01 e in the median, and by about 0.3 e at most, in perchlorates, where our DFT code's match a calculation with all the electrons."}, "notes": ["A Bader charge is not an oxidation state: in a salt it's usually smaller, and in an alloy it also counts how the atoms share the space.", "Our own script averages the atoms' charges, and gives any maximum of the density on a bond between two like atoms of a non-metal or metalloid to those atoms.", "The remaining notes are on the crystal's structure and ground state.", "r²SCAN can give a metal moments that are too large, or that the real one lacks, and can choose the wrong order."], "caution": "Some of these results are doubtful; see the notes after them.", "values": {"mean_charges_e": null}, "structure": {"cell": {"a": 6.845, "b": 11.832, "c": 6.819, "beta": 109.34}, "sites": [["Y", "4i", 0.2357, 0, 0.7613], ["Y", "8j", 0.2371, 0.1578, 0.2378], ["Co", "2a", 0, 0, 0], ["S", "2d", 0, 0.5, 0.5], ["S", "4g", 0, 0.3341, 0], ["S", "4h", 0, 0.1738, 0.5]], "relaxed_in": "r²SCAN", "starting_structure": "a calculated one from the Alexandria database"}, "ground_state": {"method": "r²SCAN", "program": "our DFT code", "energy_above_hull_meV_per_atom": 0, "magnetic_order": "ferrimagnetic"}, "notes_on_the_results": {"notes": ["A run for this analysis departs from the ground state's: a moment differs by 1.12 μB. So one of the two isn't converged, or they are in different states. For that reason its figures, which follow, don't count as the crystal's values.", "Bader charges, in e, as each element's mean: Y +1.71, Co −2.41 and S −1.58.", "The atoms' regions have mean volumes, in Å³, of: Y 15.6, Co 29.0 and S 27.6."]}, "run_times": {"this_property": ["Our DFT code, r²SCAN single point with Bader charges, 2 runs (12 atoms, 360 k-points, spin-polarised): 2.0 to 3.0 min each on 16 vCPUs (AMD EPYC)."]}}